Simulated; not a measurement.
{"formula": "NaAs4O6At", "space_group": "P6/mmm", "property": "effective masses", "method": {"name": "r²SCAN+rVV10 without spin–orbit coupling or phonons, as the bare bands' conductivity masses, averaged over each edge's carriers at 300 K", "program": "The DFT code and BoltzTraP2 26.3.1", "known_error": "Without spin–orbit coupling, masses in compounds of Tl, Pb, Bi, Po or At can be far off, and in our tests on two lead chalcogenides were about four times the measured ones or more."}, "notes": ["A carrier's mass is the harmonic mean over directions.", "The distance to the next band is the least at one k-point, among the states within 0.1 eV of the edge.", "Spin–orbit coupling on its heavy atoms can change the masses markedly.", "The remaining notes are on the crystal's structure and ground state.", "Nearly all the compounds of At from which the hull is built are copies of like elements' compounds, so a missing competing phase is likelier than usual.", "Spin–orbit coupling, left out unless a result names it, is strong in At. In our r²SCAN tests it raised four astatides' formation energies by 0.2 eV per At atom, lowered KAtF₄'s by as much, and narrowed the astatides' gaps by up to 0.9 eV.", "The gap in r²SCAN+rVV10 is typically 20 to 30% too narrow, by our tests.", "With spin–orbit coupling a gap in r²SCAN+rVV10 is usually too narrow, so it needn't be nearer the real one than the gap without."], "structure": {"cell": {"a": 5.264, "c": 9.02}, "sites": [["Na", "1a", 0, 0, 0], ["As", "4h", "1/3", "2/3", 0.2753], ["O", "6i", 0.5, 0, 0.1667], ["At", "1b", 0, 0, 0.5]], "relaxed_in": "r²SCAN+rVV10", "starting_structure": "a guess, made by putting other elements into another crystal's structure, with its cell estimated from like compounds, by learned potentials and a fit to DFT's volumes"}, "values": {"electron_mass_mₑ": 0.47, "electron_masses_by_direction_mₑ": {"in the ab plane": 0.39, "along c": 0.73}, "electron_density_of_states_mass_mₑ": 0.44, "effective_density_of_conduction_states_at_300_K_per_cm3": 7.4e+18, "conduction_bottom_at": "Γ", "distance_to_the_next_conduction_band_eV": 0.07, "hole_mass_mₑ": 0.83, "hole_masses_by_direction_mₑ": {"in the ab plane": 0.63, "along c": 2.3}, "hole_density_of_states_mass_mₑ": 1.9, "effective_density_of_valence_states_at_300_K_per_cm3": 6.8e+19, "valence_top_at": "L", "distance_to_the_next_valence_band_eV": 1.4}, "ground_state": {"method": "r²SCAN+rVV10", "program": "dft", "energy_above_hull_meV_per_atom": 0, "magnetic_order": "none"}, "run_times": {"this_property": ["r²SCAN+rVV10 single point with band energies (12 atoms, 75 k-points, bands at 30 k-points): 18 s on 4 vCPUs (Intel Xeon).", "r²SCAN+rVV10 single point with band energies, 4 runs (12 atoms, 75 k-points): from 17 s (bands at 150 k-points) to 28 s (bands at 320 k-points) on 16 vCPUs (Intel Xeon), summing to 87 s.", "BoltzTraP2, band interpolation and Boltzmann transport (12 atoms, 4 bands, 283 irreducible k-points): 4 s on 4 vCPUs (AMD EPYC).", "Together these used 25 vCPU-minutes."]}}